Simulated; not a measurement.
{"formula": "Y2CoPt3Al4", "space_group": "P-4m2", "property": "orbital make-up of the electronic states", "method": {"name": "r²SCAN, with Löwdin's projections of the states", "program": "our DFT code", "known_error": "In our tests on 61 crystals, our DFT code and VASP agreed within 0.05 eV on a centre and 1 point on a share nine times in ten, but another choice of orbitals often changes a share by 10 to 60% of itself, and typically moves a centre by 0.1 eV, or by 0.3 for an early metal's d and 0.7 for a metal's p."}, "notes": ["Our DFT code projects the states on free atoms' orbitals, made orthogonal by Löwdin's method, and our own script averages over energy, so counts and shares are approximate.", "A shell's centre is the mean energy of the middle 80% of its filled states, over all its element's atoms, and its marks are the means around their 10% and 90% points. Its count includes its share of the bonds, so a formally empty shell has one too.", "Energies are from the Fermi level, and states are counted down to −12 eV, or −17 for Y 4d and Al 3p. A shell may have gaps between its marks, so its centre is a mean and needn't be a level. Weight in a distant band can pull a mark far out, and the centre too.", "Densities of states are of both spins, and are converged to about 5%, except beside narrow peaks and in dips. Those at the Fermi level are averaged over about 0.1 eV, so beside a steep edge they take in its tail.", "The rest of the states lies in shells that aren't named, such as most elements' outer s, or in no orbital, as between the atoms. Most metals' empty p shells aren't projected on, so their neighbours' counts and shares take in part of that weight.", "The d shell of Y is wide enough to take in part of the neighbours' states, so its weight in the filled states and at the Fermi level can be too high.", "These states are calculated without spin–orbit coupling, which would split Pt 5d.", "The remaining notes are on the crystal's structure and ground state.", "r²SCAN puts the magnetic metals Cr, Fe and Co too low in energy beside many of their compounds, so one that has been made can seem unstable, most of all where that element is among its competing phases."], "caution": "The crystal's structure or ground state is in some doubt; see the notes after the results.", "structure": {"cell": {"a": 4.22, "c": 10.061}, "sites": [["Y", "2g", 0, 0.5, 0.2371], ["Co", "1a", 0, 0, 0], ["Pt", "1b", 0.5, 0.5, 0], ["Pt", "2g", 0, 0.5, 0.6358], ["Al", "1c", 0.5, 0.5, 0.5], ["Al", "1d", 0, 0, 0.5], ["Al", "2g", 0, 0.5, 0.8794]], "relaxed_in": "r²SCAN", "starting_structure": "a calculated one from the Alexandria database"}, "values": {"filled_shells": {"Y 4d": {"electrons_per_atom": 1.9, "centre_eV": -2.58, "lower_mark_eV": -6.3, "upper_mark_eV": -0.2}, "Co 3d": {"electrons_per_atom": 7.9, "centre_eV": -1.69, "lower_mark_eV": -3.2, "upper_mark_eV": -0.7}, "Pt 5d": {"electrons_per_atom": 9.1, "centre_eV": -4.07, "lower_mark_eV": -5.4, "upper_mark_eV": -2.5}, "Al 3p": {"electrons_per_atom": 2.3, "centre_eV": -3.34, "lower_mark_eV": -6.8, "upper_mark_eV": -0.5}}, "states_at_the_fermi_level_per_eV_per_atom": 0.61, "mean_states_per_eV_per_atom_in_ranges_from_the_fermi_level": {"−1.5 to 0 eV": 0.64, "−0.3 to 0 eV": 0.59, "0 to 0.3 eV": 0.59, "0 to 1.5 eV": 0.46}, "shares_at_the_fermi_level_percent": {"Al 3p": 35, "Y 4d": 29, "Pt 5d": 13, "Co 3d": 12, "the rest": 12}, "states_at_the_fermi_level_per_eV_per_atom_of_its_element": {"Y 4d": 0.89, "Co 3d": 0.7, "Pt 5d": 0.26, "Al 3p": 0.52}}, "ground_state": {"method": "r²SCAN", "program": "our DFT code", "energy_above_hull_meV_per_atom": 67, "magnetic_order": "antiferromagnetic"}, "notes_on_the_results": {"notes": ["Within 1.5 eV of the Fermi level the density of states, per eV and atom and averaged over about 0.1 eV, is highest (0.84) at −0.95 eV. It stays above half of that from −2.98 to +0.93 eV, which reaches beyond those 1.5 eV. Within 1.5 eV of the Fermi level it is lowest (0.29) at +1.25 eV.", "The remaining notes are on the crystal's structure and ground state.", "Only some starts reach its moments, and DFT often gives such a metal moments that the real one lacks, so this one's may not be real."]}, "run_times": {"this_property": ["Our DFT code, r²SCAN single point with density of states (20 atoms, 6×6×6 k-mesh, 12×12×12 k-mesh for the density of states, spin-polarised): 3.6 min on 16 vCPUs (AMD EPYC)."]}}